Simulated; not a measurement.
{"formula": "CrAl4", "space_group": "I4/m", "property": "Bader charges", "method": {"name": "r²SCAN, with Bader's analysis of the density", "program": "our DFT code", "known_error": "In our tests on over 100 crystals, our DFT code's and VASP's mean charges of an element differed by 0.01 e in the median, and by about 0.3 e at most, in perchlorates, where our DFT code's match a calculation with all the electrons."}, "notes": ["A Bader charge is not an oxidation state: in a salt it's usually smaller, and in an alloy it also counts how the atoms share the space.", "Our own script averages the atoms' charges, and gives any maximum of the density on a bond between two like atoms of a non-metal or metalloid to those atoms.", "Electrons between the atoms, as in an electride, count as an atom's unless the density has a maximum there.", "The remaining notes are on the crystal's structure and ground state.", "r²SCAN puts the magnetic metals Cr, Fe and Co too low in energy beside many of their compounds, so one that has been made can seem unstable, most of all where that element is among its competing phases.", "r²SCAN can give a metal moments that are too large, or that the real one lacks, and can choose the wrong order."], "values": {"mean_charges_e": {"Cr": -0.27, "Al": 0.07}, "mean_basin_volumes_Å3": {"Cr": 15.7, "Al": 14.9}}, "structure": {"cell": {"a": 6.296, "c": 3.793}, "sites": [["Cr", "2a", 0, 0, 0], ["Al", "8h", 0.2035, 0.3952, 0]], "relaxed_in": "r²SCAN", "starting_structure": "a calculated one from the Alexandria database"}, "ground_state": {"method": "r²SCAN", "program": "our DFT code", "energy_above_hull_meV_per_atom": 58, "magnetic_order": "antiferromagnetic"}, "run_times": {"this_property": ["Our DFT code, r²SCAN single point with Bader charges (10 atoms, 576 k-points, spin-polarised): 12 s on 16 vCPUs (AMD EPYC)."]}}